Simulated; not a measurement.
{"series": "Light impurities in Ta₅N₆, between the sites", "what_changes": "the guest", "about": "These values are gathered from the members' own records, and the series may have further members that aren't given here. A pair of members is compared in the methods that have both. The methods disagree on it if two put it in opposite orders, each by more than any stated margin, and it's otherwise too close to tell if one is within that margin. Signs are counted likewise. A percentage is null where the mean size is within the margin. Agreement between methods doesn't show that they're right.", "quantities": [{"quantity": "the static solution energy from the guest's element, in eV", "methods_and_checks": ["Calculated in VASP, in an ideal crystal, at r²SCAN's structures, which began from learned potentials' searches. The other methods are single points. We found no sound measurement for this sort of guest and host, so these values are unchecked."], "members": [{"member": "H", "note": "The guest's element is taken as H₂ gas. Its own record lists a doubt.", "r²SCAN": 0.61, "r²SCAN+rVV10": 0.56, "PBEsol": 0.67, "RPBE": 0.86}, {"member": "C", "note": "The guest's element is taken as diamond, which is not its standard state. Its own record lists a doubt.", "r²SCAN": 3.79, "r²SCAN+rVV10": 3.8, "PBEsol": 3.92, "RPBE": 3.64}, {"member": "O", "note": "The guest's element is taken as O₂ gas. Its own record lists a doubt.", "r²SCAN": 0.68, "r²SCAN+rVV10": 0.59, "PBEsol": 0.9, "RPBE": 1.15}, {"member": "F", "note": "The guest's element is taken as F₂ gas. Its own record lists a doubt.", "r²SCAN": -0.33, "r²SCAN+rVV10": -0.43, "PBEsol": 0.18, "RPBE": 0.4}, {"member": "Cl", "note": "The guest's element is taken as Cl₂ gas. This crystal has empty places, and in the lowest interstitial at least one of its atoms has left its own site, which may take a high barrier. By the quicker settings, the guest in the undisturbed crystal lies about 0.1 eV higher, and would have a higher solution energy, a stronger binding to vacancies and perhaps a lower barrier, by up to that much. Its own record lists a doubt.", "r²SCAN": 5.11, "r²SCAN+rVV10": 4.92, "PBEsol": 5.21, "RPBE": 5.5}], "agreement": {"margin": 0.03, "all methods": {"on_each_member's_sign": {"agree": 4, "disagree": 1}, "on_each_pair's_order": {"agree": 9, "disagree": 0, "too_close_to_tell": 1}}, "r²SCAN+rVV10 against r²SCAN": {"on_each_member's_sign": {"agree": 5, "disagree": 0}, "on_each_pair's_order": {"agree": 9, "disagree": 0, "too_close_to_tell": 1}, "mean_difference": -0.084, "mean_absolute_difference_as_percent_of_the_mean_size": 4.2, "mean_absolute_difference_in_changes_between_members_as_percent_of_their_mean_size": 3.2}, "PBEsol against r²SCAN": {"on_each_member's_sign": {"agree": 4, "disagree": 1}, "on_each_pair's_order": {"agree": 10, "disagree": 0}, "mean_difference": 0.204, "mean_absolute_difference_as_percent_of_the_mean_size": 9.7, "mean_absolute_difference_in_changes_between_members_as_percent_of_their_mean_size": 7.3}, "RPBE against r²SCAN": {"on_each_member's_sign": {"agree": 4, "disagree": 1}, "on_each_pair's_order": {"agree": 10, "disagree": 0}, "mean_difference": 0.338, "mean_absolute_difference_as_percent_of_the_mean_size": 18.9, "mean_absolute_difference_in_changes_between_members_as_percent_of_their_mean_size": 14.1}}}, {"quantity": "the static migration barrier in the easiest direction, in eV", "methods_and_checks": [{"for": ["H"], "about": "Calculated in VASP, in an ideal crystal, at r²SCAN's structures, which began from learned potentials' searches. The other methods are single points. A check against measurements of hydrogen in compounds had too few cases for a verdict."}, {"for": ["C", "O"], "about": "Calculated in VASP, in an ideal crystal, at r²SCAN's structures, which began from learned potentials' searches. The other methods are single points. A check against measurements of B, C, N or O in compounds had too few cases for a verdict."}, {"for": ["F", "Cl"], "about": "Calculated in VASP, in an ideal crystal, at r²SCAN's structures, which began from learned potentials' searches. The other methods are single points. We found no sound measurement for this sort of guest and host, so these values are unchecked."}], "members": [{"member": "H", "note": "With vacancies in equilibrium, r²SCAN has at most about 10^-3 of the guests as interstitials at 400 °C. Its own record lists a doubt.", "r²SCAN": 1.81, "r²SCAN+rVV10": 1.81, "PBEsol": 1.31, "RPBE": 1.52}, {"member": "C", "note": "With vacancies in equilibrium, r²SCAN has at most about 10^-21 of the guests as interstitials at 400 °C. Its own record lists a doubt.", "r²SCAN": 3.15, "r²SCAN+rVV10": 3.23, "PBEsol": 3.33, "RPBE": 3.0}, {"member": "O", "note": "With vacancies in equilibrium, r²SCAN has at most about 10^-15 of the guests as interstitials at 400 °C. Its own record lists a doubt.", "r²SCAN": 2.0, "r²SCAN+rVV10": 2.03, "PBEsol": 1.81, "RPBE": 1.7}, {"member": "F", "note": "With vacancies in equilibrium, r²SCAN has at most about 10^-1 of the guests as interstitials at 400 °C. Its own record lists a doubt.", "r²SCAN": 2.44, "r²SCAN+rVV10": 2.51, "PBEsol": 2.39, "RPBE": 2.25}, {"member": "Cl", "note": "This crystal has empty places, and in the lowest interstitial at least one of its atoms has left its own site, which may take a high barrier. By the quicker settings, the guest in the undisturbed crystal lies about 0.1 eV higher, and would have a higher solution energy, a stronger binding to vacancies and perhaps a lower barrier, by up to that much. With vacancies in equilibrium, r²SCAN has at most about 10^-13 of the guests as interstitials at 400 °C. Its own record lists a doubt.", "r²SCAN": 3.27, "r²SCAN+rVV10": 3.31, "PBEsol": 3.51, "RPBE": 3.1}], "agreement": {"margin": 0.03, "all methods": {"on_each_member's_sign": {"agree": 5, "disagree": 0}, "on_each_pair's_order": {"agree": 10, "disagree": 0}}, "r²SCAN+rVV10 against r²SCAN": {"on_each_member's_sign": {"agree": 5, "disagree": 0}, "on_each_pair's_order": {"agree": 10, "disagree": 0}, "mean_difference": 0.044, "mean_absolute_difference_as_percent_of_the_mean_size": 1.7, "mean_absolute_difference_in_changes_between_members_as_percent_of_their_mean_size": 4.9}, "PBEsol against r²SCAN": {"on_each_member's_sign": {"agree": 5, "disagree": 0}, "on_each_pair's_order": {"agree": 10, "disagree": 0}, "mean_difference": -0.064, "mean_absolute_difference_as_percent_of_the_mean_size": 9.2, "mean_absolute_difference_in_changes_between_members_as_percent_of_their_mean_size": 45.5}, "RPBE against r²SCAN": {"on_each_member's_sign": {"agree": 5, "disagree": 0}, "on_each_pair's_order": {"agree": 10, "disagree": 0}, "mean_difference": -0.22, "mean_absolute_difference_as_percent_of_the_mean_size": 8.7, "mean_absolute_difference_in_changes_between_members_as_percent_of_their_mean_size": 10.3}}}, {"quantity": "log₁₀ of a lone interstitial's diffusivity in m²/s, in the fastest direction at 400 °C, by transition-state theory with the guest's own vibrations", "methods_and_checks": [{"for": ["H"], "about": "Calculated in VASP, in an ideal crystal, at r²SCAN's structures, which began from learned potentials' searches. The other methods are single points. A check against measurements of hydrogen in compounds had too few cases for a verdict."}, {"for": ["C", "O"], "about": "Calculated in VASP, in an ideal crystal, at r²SCAN's structures, which began from learned potentials' searches. The other methods are single points. A check against measurements of B, C, N or O in compounds had too few cases for a verdict."}, {"for": ["F", "Cl"], "about": "Calculated in VASP, in an ideal crystal, at r²SCAN's structures, which began from learned potentials' searches. The other methods are single points. We found no sound measurement for this sort of guest and host, so these values are unchecked."}], "members": [{"member": "H", "note": "With vacancies in equilibrium, r²SCAN has at most about 10^-3 of the guests as interstitials at 400 °C. Its own record lists a doubt.", "r²SCAN": -18.3, "r²SCAN+rVV10": -18.3, "PBEsol": -14.5, "RPBE": -16.2}, {"member": "C", "note": "With vacancies in equilibrium, r²SCAN has at most about 10^-21 of the guests as interstitials at 400 °C. Its own record lists a doubt.", "r²SCAN": -28.8, "r²SCAN+rVV10": -29.4, "PBEsol": -30.1, "RPBE": -27.7}, {"member": "O", "note": "With vacancies in equilibrium, r²SCAN has at most about 10^-15 of the guests as interstitials at 400 °C. Its own record lists a doubt.", "r²SCAN": -20.8, "r²SCAN+rVV10": -21.0, "PBEsol": -19.3, "RPBE": -18.5}, {"member": "F", "note": "With vacancies in equilibrium, r²SCAN has at most about 10^-1 of the guests as interstitials at 400 °C. Its own record lists a doubt.", "r²SCAN": -25.3, "r²SCAN+rVV10": -25.8, "PBEsol": -24.9, "RPBE": -23.8}, {"member": "Cl", "note": "This crystal has empty places, and in the lowest interstitial at least one of its atoms has left its own site, which may take a high barrier. By the quicker settings, the guest in the undisturbed crystal lies about 0.1 eV higher, and would have a higher solution energy, a stronger binding to vacancies and perhaps a lower barrier, by up to that much. With vacancies in equilibrium, r²SCAN has at most about 10^-13 of the guests as interstitials at 400 °C. Its own record lists a doubt.", "r²SCAN": -30.7, "r²SCAN+rVV10": -31.1, "PBEsol": -32.7, "RPBE": -29.5}], "agreement": {"margin": 0.3, "all methods": {"on_each_member's_sign": {"agree": 5, "disagree": 0}, "on_each_pair's_order": {"agree": 10, "disagree": 0}}, "r²SCAN+rVV10 against r²SCAN": {"on_each_member's_sign": {"agree": 5, "disagree": 0}, "on_each_pair's_order": {"agree": 10, "disagree": 0}, "mean_difference": -0.34, "mean_absolute_difference_as_percent_of_the_mean_size": 1.4, "mean_absolute_difference_in_changes_between_members_as_percent_of_their_mean_size": 4.6}, "PBEsol against r²SCAN": {"on_each_member's_sign": {"agree": 5, "disagree": 0}, "on_each_pair's_order": {"agree": 10, "disagree": 0}, "mean_difference": 0.48, "mean_absolute_difference_as_percent_of_the_mean_size": 7.3, "mean_absolute_difference_in_changes_between_members_as_percent_of_their_mean_size": 43.9}, "RPBE against r²SCAN": {"on_each_member's_sign": {"agree": 5, "disagree": 0}, "on_each_pair's_order": {"agree": 10, "disagree": 0}, "mean_difference": 1.64, "mean_absolute_difference_as_percent_of_the_mean_size": 6.6, "mean_absolute_difference_in_changes_between_members_as_percent_of_their_mean_size": 10.1}}}]}